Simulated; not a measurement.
{"formula": "Ce4N2Se3", "space_group": "C2/c", "property": "a calculation that gave no result", "of": {"calculation": "small strains"}, "method": {"name": "small strains, for the crystal as relaxed in r²SCAN", "program": "The DFT code for the ground state"}, "notes": ["The remaining notes are on the crystal's structure and ground state.", "r²SCAN leaves the 4f electron of trivalent Ce at the Fermi level, which can make an insulator a metal. A partly filled 4f shell has several states in r²SCAN, and a calculation can end in one that is up to 0.1 eV per atom above the lowest.", "r²SCAN can give a metal moments that are too large, or that the real one lacks, and can choose the wrong order."], "caution": "The crystal's structure or ground state is in some doubt; see the notes after the results.", "structure": {"cell": {"a": 13.172, "b": 10.21, "c": 6.511, "beta": 90.3}, "sites": [["Ce", "8f", 0.1257, 0.1815, 0.0285], ["Ce", "8f", 0.1648, 0.4239, 0.5757], ["N", "8f", 0.2056, 0.3749, 0.9168], ["Se", "4e", 0, 0.4021, 0.25], ["Se", "8f", 0.117, 0.1313, 0.5385]], "relaxed_in": "r²SCAN", "starting_structure": "a calculated one from the Materials Project"}, "ground_state": {"method": "r²SCAN", "program": "dft", "energy_above_hull_meV_per_atom": 0, "magnetic_order": "ferromagnetic", "kind_of_order_is_decided_in_this_method": false}, "notes_on_the_results": {"notes": ["A strained cell's electrons did not reach self-consistency.", "The remaining notes are on the crystal's structure and ground state.", "The magnetic order is undecided, since the lowest states are too close to rank with confidence.", "The ground state's bands, in r²SCAN, touch or overlap only slightly, and that functional can close a real gap."]}, "run_times": {"this_calculation": ["r²SCAN relaxation in a fixed cell for the elastic constants, with its SCF unconverged, 4 runs (18 atoms, 288 k-points, spin-polarised): 11 to 25 min each on 16 vCPUs (AMD EPYC), summing to 72 min."]}}